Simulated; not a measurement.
{"formula": "CdGa4As4Se", "space_group": "R3m", "property": "surface energy and band edges", "of": {"face": "(1 0 -1 1)", "terminations": ["Se, with Ga at 0.17 Å beneath it as cut", "Ga, with As at 0.17 Å and Cd at 0.70 Å beneath it as cut"]}, "method": {"name": "r²SCAN on a slab", "program": "dft"}, "notes": ["The cut breaks 7.3 Ga–As (2.46 to 2.47 Å) and 2.9 Cd–Se (2.64 Å) bonds per nm², for the two new faces together.", "The slab's two sides differ, so its energy and stress are their means, and any pair of numbers is in the order of the terminations.", "The slab is bare and stoichiometric. A learned potential (PET-OMat) chose its cut."], "caution": "Some of these results are doubtful; see the notes after them.", "values": {"mean_surface_energy_J_per_m2": null, "ionisation_energy_eV": null, "electron_affinity_eV": null}, "structure": {"cell": {"a": 4.042, "c": 50.452}, "sites": [["Cd", "3a", 0, 0, 0], ["Ga", "3a", 0, 0, 0.1964], ["Ga", "3a", 0, 0, 0.4004], ["Ga", "3a", 0, 0, 0.5941], ["Ga", "3a", 0, 0, 0.7984], ["As", "3a", 0, 0, 0.0513], ["As", "3a", 0, 0, 0.2453], ["As", "3a", 0, 0, 0.4493], ["As", "3a", 0, 0, 0.8473], ["Se", "3a", 0, 0, 0.6422]], "relaxed_in": "r²SCAN", "starting_structure": "a calculated one from the Materials Project", "slab": {"atoms": 100, "thickness_A": 17.5, "surface_cell": {"a": 8.08, "b": 16.98, "gamma": 96.8}}}, "ground_state": {"method": "r²SCAN", "program": "dft", "energy_above_hull_meV_per_atom": 24, "magnetic_order": "none"}, "notes_on_the_results": {"notes": ["As cut, the slab has an electric field inside, from a polar cut or from charge that passes between its sides, and it wasn't relaxed. Another termination of this face needn't have one. Such a field tilts a slab's levels, and makes its energy depend on its thickness. So its figures are unreliable, and none is given as a value.", "The remaining notes are on the crystal's structure and ground state.", "At its size, the gap in r²SCAN is typically 20 to 40% too narrow, by our tests, and can be under half the real one."], "on_the_method": {"known_error": "None applies, since it gives no value."}}, "run_times": {"this_property": ["The learned potential PET-OMat, first guess at the structure, which DFT may not use (10 atoms): 10 s on 4 vCPUs (Intel Xeon).", "The learned potential PET-OMat, screening and relaxations of candidate slabs, 5 runs (at most 128 atoms): from 37 s (1 face) to 5.0 min (14 faces) on 16 vCPUs (AMD EPYC), summing to 9.4 min.", "r²SCAN relaxation in a fixed cell, 5 runs (cell with vacuum): from 2.5 min (60 atoms, 8 k-points, 4 steps) to 10 min (120 atoms, 6 k-points, 8 steps) on 16 vCPUs (Intel Xeon), summing to 27 min.", "r²SCAN relaxation in a fixed cell (60 atoms, 6 k-points, cell with vacuum, 4 steps): 3.9 min on 4 vCPUs (Intel Xeon 6975P-C).", "r²SCAN single point, 8 runs: from 51 s (10 atoms, 136 k-points) to 11 min (90 atoms, 7 k-points, cell with vacuum) on 4 vCPUs, summing to 33 min.", "r²SCAN single point, 22 runs: from 14 s (60 atoms, 3 k-points, cell with vacuum) to 14 min (100 atoms, 28 k-points, cell with vacuum) on 16 vCPUs, summing to 70 min.", "r²SCAN single point with band energies, 3 runs (cell with vacuum): from 5.2 min (90 atoms, 7 k-points, bands at 15 k-points) to 7.9 min (90 atoms, 8 k-points, bands at 17 k-points) on 16 vCPUs, summing to 19 min.", "r²SCAN single point with band energies (10 atoms, 100 k-points, bands at 1 k-point): 29 s on 4 vCPUs (AMD EPYC 7R43).", "HSE06 single point with band energies (10 atoms, 100 k-points, bands at 1 k-point): 25 s on 16 vCPUs (AMD EPYC).", "HSE06 single point, 3 runs (cell with vacuum): from 2.3 min (60 atoms, 3 k-points) to 5.4 min (60 atoms, 4 k-points) on 16 vCPUs, summing to 12 min.", "Together these used 39 vCPU-hours.", "These runs were for 8 cuts of its faces together."]}}